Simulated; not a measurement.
{"material": "amorphous Hf₆₄Mg₁₉Nb₁₀Al₇ oxide", "nominal_atomic_percent": {"Al": 2.48, "Hf": 22.65, "Mg": 6.73, "Nb": 3.54, "O": 64.6}, "how_its_cells_were_made": "The learned potential PET-MAD-S 1.6 cooled 6 melts of about 101 atoms (starting temperature 4000 to 4500 K) at 87 to 98 K/ps, with its pressure corrected to DFT's, to 45% of their starting temperature, and then to 300 K in a few ps. VASP, in r²SCAN+rVV10 without spin, then relaxed each glass's atoms and volume at 0 K. Springs kept the hot anions from pairing. So fast a quench leaves more disorder than a real glass has, and the composition may really crystallise or unmix.", "cell": "Number 2 of 6. One cell's values scatter about the glass's.", "atoms_in_the_cell": {"Al": 3, "Hf": 23, "Mg": 7, "Nb": 3, "O": 65}, "structure": {"method": "A learned potential's quench, last relaxed in r²SCAN+rVV10 by our DFT code.", "cubic_cell_side_angstrom": 10.477, "positions_angstrom": {"Al": [[6.18, 6.28, 4.94], [2.06, 1.36, 7.52], [4.28, 2.88, 3.4]], "Hf": [[3.15, 0.02, 2.48], [8.89, 8.08, 5.87], [4.86, 0.34, 9.7], [8.74, 0.21, 3.12], [7.1, 3.01, 4.26], [5.11, 2.02, 6.82], [6.16, 9.34, 4.63], [7.49, 8.18, 8.83], [4.71, 6.06, 7.83], [0.27, 3.1, 9.22], [7.96, 7.35, 2.1], [7.46, 5.05, 10.11], [7.89, 1.24, 9.65], [3.35, 7.37, 3.67], [9.03, 1.54, 6.34], [0.32, 9.28, 8.1], [1.06, 6.21, 6.68], [0.99, 9.65, 4.81], [2.76, 7.63, 10.2], [1.2, 2.48, 4.61], [10.21, 6.29, 9.52], [9.78, 4.96, 4.26], [3.77, 9.23, 6.72]], "Mg": [[1.78, 4.51, 2.19], [5.73, 9.27, 1.36], [9.16, 3.28, 1.49], [5.95, 2.42, 1.22], [2.76, 3.97, 6.82], [7.88, 4.63, 6.73], [0.65, 7.43, 2.35]], "Nb": [[0.38, 0.19, 0.36], [3.42, 3.83, 9.98], [5.21, 5.56, 1.73]], "O": [[3.05, 2.2, 6.2], [3.63, 7.01, 1.54], [0.86, 0.93, 8.93], [6.05, 7.34, 1.45], [6.11, 9.23, 9.68], [2.28, 0.68, 4.19], [7.54, 4.94, 4.46], [3.93, 8.06, 8.34], [0.12, 3.63, 2.94], [3.81, 9.63, 0.58], [1.06, 6.76, 0.54], [2.69, 8.5, 5.21], [7.23, 8.65, 6.86], [9.76, 9.72, 1.58], [8.51, 7.16, 0.08], [2.66, 3.36, 3.6], [7.49, 3.06, 0.06], [8.02, 2.09, 2.67], [7.34, 5.38, 1.72], [3.35, 5.75, 9.46], [0.49, 8.08, 6.14], [0.57, 1.98, 6.56], [3.75, 0.58, 8.04], [6.29, 6.58, 9.02], [9.16, 3.15, 5.08], [1.68, 0.91, 1.39], [8.45, 5.27, 8.44], [1.83, 10.1, 6.86], [1.74, 6.21, 3.48], [5.47, 4.66, 0.02], [3.03, 5.89, 6.58], [7.59, 0.47, 4.83], [9.76, 1.82, 0.28], [9.54, 6.4, 2.84], [4.53, 3.89, 7.95], [4.55, 1.42, 2.49], [0.55, 4.92, 8.2], [1.82, 8.88, 2.92], [9.04, 9.99, 9.35], [6.48, 0.67, 0.59], [7.35, 7.54, 4.4], [7.12, 2.69, 6.37], [0.99, 4.46, 5.49], [9.67, 4.56, 0.04], [4.63, 9.17, 3.23], [1.64, 3.64, 0.26], [7.25, 9.34, 2.68], [5.1, 0.05, 5.91], [5.19, 2.69, 4.89], [9.63, 8.92, 4.11], [5.04, 7.83, 5.56], [10.28, 0.93, 4.25], [4.36, 2.22, 10.34], [9.6, 10.06, 6.58], [6.3, 1.21, 8.39], [5.7, 3.73, 2.7], [1.31, 9.21, 10.01], [3.59, 4.46, 1.44], [9.4, 7.72, 8.09], [9.02, 2.28, 8.23], [2.23, 2.97, 8.5], [1.33, 7.35, 8.46], [6.13, 5.55, 6.5], [4.92, 6.0, 3.7], [9.44, 6.09, 5.93]]}}, "density": {"method": "The volume that VASP's r²SCAN+rVV10 gave after the learned potential's quench.", "known_error": "It was 4% from the measured density (root mean square) in 45 oxide glasses and dense films.", "g_per_cm3": 8.19}, "thermal_conductivity": {"method": "Calculated by the harmonic theory of Allen and Feldman, in r²SCAN+rVV10 without spin, by our plane-wave PAW DFT code. That relaxed the cell's atoms again at its volume, to 0.003 eV/Å, and found its force constants by perturbation theory, at 500 eV and Γ. They were interpolated to 4×4×4 wavevectors, with the long-ranged forces of the Born charges. A mode's diffusivity sums its couplings to the others by the heat flux, and we gave that sum's delta function a Gaussian's standard deviation of 1.2 meV, which is four spacings of the lower half of the modes. The modes have Bose–Einstein statistics, and the structure is frozen at every temperature. Anharmonicity, the long free paths of sound waves, any electrons' heat and a film's interfaces are left out.", "known_error": "It usually reads low, and it failed its check on films. For about 55 bulk oxide glasses at room temperature, it gave a median 0.8 of the measured value, and 0.65 to 1.1 for eight in ten. About a quarter of those were measured as diffusivities, which we multiplied by our own heat capacities. For 19 oxide and nitride films the median was 0.8 too, but that range was 0.5 to 1.6, and it predicted the changes between one laboratory's films no better than assuming none. In–Zn and In–Ga–Zn oxides read 0.45 to 0.75, and no oxide of Hf or Zr could be checked. Other temperatures are nearly unchecked, and the cold values can be much lower still, as Si₃N₄'s was at 100 K.", "at_300_k_w_per_m_k": 0.936, "along_x_y_and_z_at_300_k_w_per_m_k": [1.02, 0.952, 0.842], "by_temperature_w_per_m_k": {"100 K": 0.423, "150 K": 0.61, "200 K": 0.755, "250 K": 0.861, "300 K": 0.936, "400 K": 1.03, "500 K": 1.08, "600 K": 1.12}}, "dielectric_response": {"method": "Perturbation theory in r²SCAN+rVV10 by our DFT code, on a shifted 2×2×2 mesh, with the ions' part from the harmonic modes at Γ. One soft mode can dominate that part in a cell.", "known_error": "These weren't themselves checked against measurements. In 356 oxide cells both constants were a median 2% above those of a method in VASP, whose static constant erred by about 25% against measured oxides. That one was 1.6 to 1.8 times too high for five of nine films with much La or Zr, and only 0.4 to 0.6 of the four highest measured constants, those of Nb₂O₅, SrTa₂O₆, LaLuO₃ and a bismuth borate.", "electronic_dielectric_constant": 4.36, "static_dielectric_constant": 22.7, "mean_born_charges_e": {"Al": 3.13, "Hf": 5.0, "Mg": 2.21, "Nb": 5.78, "O": -2.42}}, "run_times": ["r²SCAN+rVV10 relaxation, perturbation theory with a field and Allen–Feldman sums in our DFT code (101 atoms): 788 s on 16 vCPUs (AMD EPYC)."]}